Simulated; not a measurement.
{"formula": "NaMg3(HAsO4)2(AsO4)", "space_group": "C2/c", "property": "refractive index and optical absorption", "method": {"name": "r²SCAN by independent particles, moved to HSE06's gap, without excitons, local fields, phonons or spin–orbit coupling", "program": "dft", "known_error": "In our tests on 54 crystals with direct gaps over 1.2 eV, it missed the refractive index measured below the gap by 3% on average, while Abbe numbers were about a quarter too high, and absorption near the edge was often only half the measured."}, "notes": ["The remaining notes are on the crystal's structure and ground state.", "The gap in r²SCAN is typically 20 to 30% too narrow, by our tests."], "structure": {"cell": {"a": 11.958, "b": 12.318, "c": 6.752, "beta": 112.6}, "sites": [["Na", "4e", 0, 0.0275, 0.25], ["Mg", "4e", 0, 0.7233, 0.25], ["Mg", "8f", 0.2079, 0.1609, 0.6184], ["H", "8f", 0.1131, 0.5082, 0.305], ["As", "4e", 0, 0.3134, 0.25], ["As", "8f", 0.218, 0.1149, 0.1113], ["O", "8f", 0.0346, 0.2351, 0.4733], ["O", "8f", 0.1172, 0.3958, 0.2714], ["O", "8f", 0.1292, 0.4071, 0.8343], ["O", "8f", 0.1477, 0.0045, 0.5917], ["O", "8f", 0.155, 0.1789, 0.8744], ["O", "8f", 0.2124, 0.1862, 0.3175]], "relaxed_in": "r²SCAN", "starting_structure": "a calculated one from the Materials Cloud three-dimensional crystals database, as copied in the data set Massive Atomic Diversity"}, "values": {"refractive_index_at_long_wavelengths": 1.67, "electronic_permittivity": 2.79, "refractive_index_at_589_nm": 1.69, "refractive_index_at_589_nm_by_polarisation": {"along a": 1.67, "perpendicular to the ab plane": 1.68, "along b": 1.71}, "birefringence_at_long_wavelengths": 0.042, "birefringence_at_589_nm": 0.043, "abbe_number": 60, "onset_of_direct_absorption_at_1_per_μm_eV": 5.87, "onset_above_band_gap_eV": 0.17, "onset_of_direct_absorption_at_10_per_μm_eV": 6.78, "direct_absorption_at_589_nm_per_μm": 0, "efficiency_of_an_ideal_solar_cell_0.5_μm_thick_by_direct_absorption_percent": 0.0}, "ground_state": {"method": "r²SCAN", "program": "dft", "energy_above_hull_meV_per_atom": 0, "magnetic_order": "none"}, "notes_on_the_results": {"notes": ["Every transition is moved up by 1.21 eV, which makes the least direct gap 5.75 eV, as in HSE06. The band gap in HSE06 is 5.69 eV, and without phonons nothing is absorbed between the two.", "The transition across r²SCAN's least direct gap, at Γ, is allowed: its Kane energy 2|p|²/m is 1.21 eV, as a mean over polarisations.", "Some polarisation reaches 1 per μm at 5.77 eV, and at 6.35 eV all of them do, a spread of 0.59 eV. The first polarisation lies nearly perpendicular to the bc plane and the last at 6° from c, 88° apart.", "Up to 13 eV, the mean ε₂, smoothed by 0.1 eV, has peaks of 1.7 at 9.0 eV and 3.7 at 11.9 eV.", "The onsets share the error of HSE06's gap. In our tests on crystals other than halides to which it gave 4 to 6 eV, HSE06 missed 14 measured band gaps by 0.4 eV on average, nearly always too narrow, and 28 edges of absorption by as much, either way."]}, "run_times": {"this_property": ["HSE06 single point with band energies (42 atoms, 12 k-points, bands at 3 k-points): 33 s on 16 vCPUs (AMD EPYC).", "r²SCAN single point with independent-particle optics (42 atoms, 36 k-points, 266 bands, k·p interpolation between the k-points): 56 s on 16 vCPUs (AMD EPYC).", "r²SCAN single point with independent-particle optics (42 atoms, 36 k-points, 1 k-point for the optics, 71 empty bands): 21 s on 16 vCPUs (AMD EPYC).", "Together these used 29 vCPU-minutes."]}}